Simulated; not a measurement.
{"formula": "Sc2PdZn", "space_group": "P4/mmm", "property": "plasma frequency and Fermi velocity", "method": {"name": "r²SCAN", "program": "The DFT code and BoltzTraP2 26.3.1", "known_error": "In our tests on 28 metals, its plasma frequencies missed the measured ones by 13% in the median and were mostly too high, most of all in the magnets Fe and FeSn, at 1.7 and 2.6 times the measured."}, "notes": ["BoltzTraP2 interpolated the bands from 654 irreducible k-points. The sums over the Fermi surface are at 300 K, without spin–orbit coupling. The plasma frequency is Drude's, unscreened. All electrons are taken to have one mean free path λ, which isn't calculated. Correlations that make electrons heavier are left out."], "caution": "The crystal's structure or ground state is in some doubt; see the notes after the results.", "values": {"plasma_frequency_eV": 4.9, "rms_fermi_velocity_1e5_m_per_s": 5.23, "resistivity_times_mean_free_path_1e-16_ohm_m2": 11.1, "lowest_plasma_frequency_eV": 4.54, "highest_plasma_frequency_eV": 5.07, "resistivity_times_mean_free_path_along_best_axis_1e-16_ohm_m2": 10.5, "resistivity_times_mean_free_path_along_worst_axis_1e-16_ohm_m2": 12.7}, "structure": {"cell": {"a": 3.318, "c": 6.595}, "sites": [["Sc", "2g", 0, 0, 0.246], ["Pd", "1c", 0.5, 0.5, 0], ["Zn", "1d", 0.5, 0.5, 0.5]], "relaxed_in": "r²SCAN", "starting_structure": "a calculated one from the Open Quantum Materials Database"}, "ground_state": {"method": "r²SCAN", "program": "dft", "energy_above_hull_meV_per_atom": 0, "magnetic_order": "none"}, "notes_on_the_results": {"notes": ["The plasma frequency is 5.07 eV in the ab plane and 4.54 along c, with a root mean square of 4.90. On their own k-mesh, these sums have 0.61 states per eV and atom at the Fermi level.", "The resistivity times λ is 10.5 × 10⁻¹⁶ Ω m² in the ab plane and 12.7 along c, with a harmonic mean of 11.1.", "The remaining notes are on the crystal's structure and ground state.", "Learned potentials relaxed some other structures of this formula and put them higher, and DFT didn't calculate them, so one may still be lower."]}, "run_times": {"this_property": ["r²SCAN single point with band energies, 5 runs (4 atoms, 576 k-points): from 9 s (bands at 105 k-points) to 17 s (bands at 654 k-points) on 4 vCPUs (AMD EPYC), summing to 69 s.", "BoltzTraP2, band interpolation and Boltzmann transport, 3 runs (4 atoms, 4 bands): from 9 s (256 irreducible k-points) to 14 s (654 irreducible k-points) on 4 vCPUs (AMD EPYC), summing to 33 s.", "Together these used 6.8 vCPU-minutes."]}}